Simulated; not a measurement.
{"formula": "NaAcTi2O6", "space_group": "Imm2", "property": "spin–orbit splittings at the band edges", "method": {"name": "r²SCAN with spin–orbit coupling", "program": "dft", "known_error": "In our tests on 11 semiconductors with no atom heavier than tellurium, r²SCAN's split-off energies were typically 5% under the measured ones (in Carrier and Wei, arXiv:cond-mat/0403409), while its gaps are usually too narrow, and its spin splittings have had only one test against measurement (Sakano et al., arXiv:1205.3005)."}, "notes": ["The bands, and so the gap, were made self-consistent with spin–orbit coupling, with no atom moved.", "Coordinates of k are in the reciprocal axes of the conventional cell.", "The remaining notes are on the crystal's structure and ground state.", "The gap in r²SCAN is typically 20 to 30% too narrow, by our tests."], "caution": "Some of these results are doubtful; see the notes after them.", "values": {"r²SCAN_gap_without_the_coupling_eV": 2.39, "r²SCAN_gap_with_the_coupling_eV": 2.39, "valence_top_at": "near k = (0, 0.15, 0)", "conduction_bottom_at": "Γ", "valence_spin_splitting_meV": 6, "conduction_spin_splitting_meV": 0, "conduction_spin_splitting_coefficient_α_eV_Å": "under 0.05"}, "structure": {"cell": {"a": 5.534, "b": 7.784, "c": 5.531}, "sites": [["Na", "2a", 0, 0, 0], ["Ac", "2b", 0, 0.5, 0.0026], ["Ti", "4d", 0, 0.249, 0.4983], ["O", "2a", 0, 0, 0.5487], ["O", "2b", 0, 0.5, 0.4821], ["O", "8e", 0.2484, 0.2335, 0.2617]], "relaxed_in": "r²SCAN", "starting_structure": "a guess, made by putting other elements into another crystal's structure, and relaxing or resizing it with learned potentials"}, "ground_state": {"method": "r²SCAN", "program": "dft", "energy_above_hull_meV_per_atom": 14, "magnetic_order": "none"}, "notes_on_the_results": {"notes": ["Without the coupling, the conduction edge at Γ has three levels within 80 meV. With it, the second pair of levels there lies 48 meV higher than the first, and the third 92 meV higher. The closest fit to one threefold level has a split-off energy of 39 meV, with the reverse of the coupling's sign in p orbitals. That doesn't count as a value, since they may be unrelated f levels of Ac.", "Without the coupling, the valence edge isn't a threefold level that lies clear of the other bands, so it gets no split-off energy.", "Spins at the valence edge: the band's two branches lie 5.7 meV apart. The edge lies 0.118 Å⁻¹ from Γ, where time reversal makes them meet, and 7.7 meV higher than the band there. That is more than the splitting, so the edge has been moved by something else, and no linear coefficient describes it. Close to Γ the band's branches part by 2αk, with α of 0.15 eV Å along [0 1 0] and next to nothing across it, which doesn't count as the edge's.", "Spins at the conduction edge: the band's two branches lie within 1 meV of each other. Near Γ they have no splitting that is linear in k, or one with a coefficient under 0.05 eV Å. The fit gives about 0.040, which is too small to be resolved here.", "The remaining notes are on the crystal's structure and ground state.", "The crystal's relaxation began in space group Pmn2_1 with 20 atoms in the primitive cell, and ended within 0.03 Å of the higher symmetry of space group Imm2.", "The crystal lies 14 meV per atom above another structure of this formula, one from our own calculations in space group Amm2."]}, "run_times": {"this_property": ["r²SCAN+SOC single point with band energies (10 atoms, 4×4×4 k-mesh, with a search for the band edges over many further k-points): 95 s on 16 vCPUs (Intel Xeon)."]}}